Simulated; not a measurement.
{"formula": "Ca3SnO", "space_group": "Pm-3m", "property": "point defect", "of": {"defect": "interstitial Sn"}, "method": {"name": "r²SCAN supercell at one k-point, searched from several starting structures in PBEsol, corrected for its size, and set against HSE06's band edges", "program": "VASP 6.6.1, with our DFT code for the band edges and the permittivity, and pydefect 0.10.1 for the correction", "known_error": "This sort of defect wasn't checked systematically, but donors' levels deeper than 0.1 eV were 0.4 eV from measured ones on average, and anion vacancies' 0.6 eV; formation energies were 0.5 eV off for Schottky and Frenkel pairs, nearly all in halides, and a like calculation of neutral oxygen vacancies was 0.8 eV off."}, "notes": ["Charges from +4 to −2 were calculated, in a supercell of 50 atoms whose images lie 10.8 Å apart. There, at one mean-value k-point, away from Γ, VASP relaxed 41 defect structures with PBEsol, and then, with r²SCAN, the best at each charge that the defect held. A relaxation stops, often at its first step in the second functional, once it is predicted to gain under 4 meV more in the first or 8 meV in the second, and that gain is counted. One that runs out of steps may have up to 50 meV left. The size correction (after Kumagai and Oba) uses a static permittivity of 26, from our DFT code's perturbation theory with r²SCAN. That functional gives this crystal a direct gap of only 0.14 eV, so the permittivity is a rough one, from a coarse k-mesh that avoids the points of high symmetry.", "O₂ is taken as no richer than at 1000 K and 1 bar, and all else is at 0 K.", "The values leave out spin–orbit coupling.", "The remaining notes are on the crystal's structure and ground state.", "With spin–orbit coupling a gap in r²SCAN is usually too narrow, so it needn't be nearer the real one than the gap without."], "caution": "Some of these results are doubtful; see the notes after them.", "structure": {"cell": {"a": 4.817}, "sites": [["Ca", "3c", 0, 0.5, 0.5], ["Sn", "1a", 0, 0, 0], ["O", "1b", 0.5, 0.5, 0.5]], "relaxed_in": "r²SCAN", "starting_structure": "a measured one from the Crystallography Open Database"}, "values": {"host_band_gap_eV": 0.37, "stable_charges": [0, -1, -2], "further_charges_may_be_stable": true, "transition_levels": [{"charges": "0/-1", "above_valence_band_eV": null, "below_conduction_band_eV": null}, {"charges": "-1/-2", "above_valence_band_eV": 0.26, "below_conduction_band_eV": 0.11}], "formation_energy_with_fermi_level_at_valence_band_top_eV": {"+2": 5.21, "+1": 4.73, "0": 4.33, "-1": 4.39, "-2": 4.65}, "formation_energy_with_fermi_level_in_mid_gap_eV": 4.21, "growth_for_these_energies": {"favours_the_defect": "most", "chemical_potentials_from_elements_at_0_K_eV": {"Sn": -0.4}, "in_equilibrium_with": ["solid CaO from the Materials Project", "solid CaSn from the Materials Project"]}, "opposite_growth": {"chemical_potentials_from_elements_at_0_K_eV": {"Sn": -2.6}, "in_equilibrium_with": ["elemental Ca", "solid CaO from the Materials Project"], "adds_to_formation_energy_eV": 2.2}, "unpaired_electrons": {"0": 0, "-1": 1, "-2": 0}}, "ground_state": {"method": "r²SCAN", "program": "our DFT code", "energy_above_hull_meV_per_atom": 0, "magnetic_order": "none"}, "notes_on_the_results": {"notes": ["Aligned by the mean electrostatic potential, HSE06's valence-band top lies 0.14 eV below r²SCAN's, and its conduction-band bottom 0.09 eV above r²SCAN's, whose gap is 0.14 eV with the supercell's settings. Unless it is said below, a deep level stays put while those edges move, so its depth changes by that edge's shift.", "It isn't clear whether one of its orbitals shifts with a band edge from r²SCAN to HSE06, which leaves its donor level and its acceptor level unsettled.", "At a charge of 0, it has 1 Sn at 2.64 Å and 5 Ca at 2.86 to 3.21 Å, and one Sn atom has moved 1.3 Å away from it. At a charge of −1, with one unpaired electron and 58% of the atoms' spin on four Sn, it has 1 Sn at 2.67 Å and 6 Ca at 2.88 to 3.26 Å, and one Sn atom has moved 1.3 Å away from it. At a charge of −2, it has 1 Sn at 2.67 Å and 4 Ca at 2.90 Å, and one Sn atom has moved 1.3 Å away from it.", "From its element at 0 K, whatever else that would form, it costs 0.40 eV less.", "That near the conduction-band bottom, and at so high a charge, (−1/−2) may not lie in the gap at all, given the error of the correction for the cell's size.", "These numbers aren't settled, and are only for information. Counted from the valence-band top, the runs put the level (0/−1) at 0.06 eV.", "With the Fermi level at the valence-band top, the formation energy is 7.18 eV at a charge of +4 and 6.18 eV at +3. By these runs those charges are never stable, and in a larger cell the defect may not keep them.", "At a charge of +1, where it isn't stable, the last carriers may be the band's own, which only so small a cell holds near the defect. The charge −1 is stable by only 0.10 eV, which is within this method's error, so it may not be stable at all. Each charge's spin was chosen in PBEsol, at a k-point that splits degenerate levels, so a higher one may be the true one. Only its likeliest places were calculated, so a lower one may have been missed. Only the nearest neighbours are listed, so longer bonds may be left out.", "The remaining notes are on the crystal's structure and ground state.", "In r²SCAN, a gap as narrow as this crystal's is often half the real one, or less."]}, "run_times": {"this_property": ["Our DFT code, HSE06 single point (5 atoms, 128 k-points): 9 s on 16 vCPUs (AMD EPYC).", "Our DFT code, HSE06 single point with band energies, 4 runs (5 atoms, 128 k-points, bands at 2 k-points): 16 to 19 s each on 16 vCPUs (AMD EPYC), summing to 69 s.", "Our DFT code, r²SCAN single point with band energies (5 atoms, 256 k-points, bands at 4 k-points): 5 s on 4 vCPUs (AMD EPYC).", "Our DFT code, r²SCAN DFPT permittivity and Born charges with their ground state (5 atoms, 5×5×5 k-mesh): 31 s on 4 vCPUs (AMD EPYC).", "Our DFT code, r²SCAN DFPT Γ-point phonons with their ground state (5 atoms, 5×5×5 k-mesh): 1.7 min on 4 vCPUs (AMD EPYC).", "pydefect, finite-size charge corrections, 41 runs: 2 to 3 s each on 4 vCPUs, summing to 91 s.", "Its runs, timed or not, include those on the perfect crystal, and any on an element, but not those behind its hull of competing phases."]}}